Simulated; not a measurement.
{"formula": "Cu6Zn5In", "space_group": "Cmmm", "property": "plasma frequency and Fermi velocity", "method": {"name": "r²SCAN", "program": "The DFT code and BoltzTraP2 26.3.1", "known_error": "In our tests on 28 metals, its plasma frequencies missed the measured ones by 13% in the median and were mostly too high, most of all in the magnets Fe and FeSn, at 1.7 and 2.6 times the measured."}, "notes": ["BoltzTraP2 interpolated the bands from 7436 irreducible k-points. The sums over the Fermi surface are at 300 K, without spin–orbit coupling. The plasma frequency is Drude's, unscreened. All electrons are taken to have one mean free path λ, which isn't calculated. Correlations that make electrons heavier are left out."], "structure": {"cell": {"a": 4.155, "b": 12.489, "c": 6.074}, "sites": [["Cu", "4k", 0, 0, 0.2298], ["Cu", "8n", 0, 0.3267, 0.2396], ["Zn", "2b", 0.5, 0, 0], ["Zn", "4i", 0, 0.1652, 0], ["Zn", "4j", 0, 0.1683, 0.5], ["In", "2c", 0.5, 0, 0.5]], "relaxed_in": "r²SCAN", "starting_structure": "a calculated one from the Alexandria database"}, "values": {"plasma_frequency_eV": 8.52, "rms_fermi_velocity_1e5_m_per_s": 12.8, "resistivity_times_mean_free_path_1e-16_ohm_m2": 8.89, "lowest_plasma_frequency_eV": 8.36, "highest_plasma_frequency_eV": 8.76, "resistivity_times_mean_free_path_along_best_axis_1e-16_ohm_m2": 8.44, "resistivity_times_mean_free_path_along_worst_axis_1e-16_ohm_m2": 9.2}, "ground_state": {"method": "r²SCAN", "program": "dft", "energy_above_hull_meV_per_atom": 32, "magnetic_order": "none"}, "notes_on_the_results": {"notes": ["The plasma frequency is 8.76 eV along a, 8.44 along c and 8.36 along b, with a root mean square of 8.52. On their own k-mesh, these sums have 0.22 states per eV and atom at the Fermi level.", "The resistivity times λ is 8.44 × 10⁻¹⁶ Ω m² along a, 9.07 along c and 9.20 along b, with a harmonic mean of 8.89.", "The remaining notes are on the crystal's structure and ground state.", "The crystal's relaxation began in space group P2/m with 12 atoms in the primitive cell, and ended within 0.03 Å of the higher symmetry of space group Cmmm."]}, "run_times": {"this_property": ["r²SCAN single point with band energies, 18 runs (12 atoms, 300 k-points): from 15 s (bands at 150 k-points) to 57 s (bands at 929 k-points) on 16 vCPUs, summing to 8.5 min.", "BoltzTraP2, band interpolation and Boltzmann transport, 4 runs (12 atoms): from 9 s (6 bands, 150 irreducible k-points) to 37 s (8 bands, 2,648 irreducible k-points) on 4 vCPUs (AMD EPYC), summing to 72 s.", "BoltzTraP2, band interpolation and Boltzmann transport (12 atoms, 8 bands, 7,436 irreducible k-points): 2.4 min on 32 vCPUs (Intel Xeon).", "Together these used 3.6 vCPU-hours."]}}